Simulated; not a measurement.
{"formula": "MgRu2O6", "space_group": "P-31m", "property": "lattice thermal conductivity", "of": {"temperature_K": 600}, "method": {"name": "the phonons' Boltzmann equation with three-phonon, four-phonon and isotope scattering but none by spins, and wave-like tunnelling between branches, on forces from r²SCAN", "program": "The DFT code, phono3py 4.13 and FourPhonon 1.3, with our own scripts for the force constants", "known_error": "In our test of r²SCAN near 300 K on 7 crystals with such strongly damped phonons, it was typically a factor of 1.4 from the measured value, and mostly too low. None of those was a metal or a magnet, or held hydrogen."}, "notes": ["The crystal is taken as perfectly ordered, and any mixing of its elements on one kind of site, as in a solid solution, would usually lower the conductivity, and greatly if their masses differ widely.", "The conductivity is a mean over directions, for the perfect lattice as it is at 0 K, whether or not that survives to this temperature.", "The force constants were fitted to the forces in 52 randomly displaced supercells, with Born charges found by perturbation theory with PBEsol+U, on the crystal as relaxed in that, with a U of 3.5 eV on Ru.", "The forces are those of the antiferromagnetic state that was calculated, at 0 K. Heat that the spins carry is left out, and so is their scattering of phonons. That scattering would lower the lattice's part, above all where the spins are disordered. In our test at 300 K, MnF₂, MnO and MnTe, and NiO and Fe₂O₃ with a U, came out at 0.7 to 1.4 times their measured conductivities, but Cr₂O₃ at 3.4 times.", "The strongest bonds set the cubic forces' share, which says little of a loosely held atom.", "The carriers' medians are weighted by the heat that each mode carries, and that of the free path needn't be the product of the other two. These medians follow whichever modes still carry the heat, so more scattering can raise them.", "Branches are counted from the lowest at each wavevector.", "The phonons' mesh has 1,331 wavevectors, and a listed mode's share of the heat is that of all its equivalent wavevectors together. The modes nearest Γ also stand for the longer waves that the mesh misses, so their shares, and those of the lowest frequencies, depend on the mesh.", "Tunnelling between branches is in the conductivity, and is left out of the shares of the heat and of the medians.", "The heat capacity and the diffusivity too are the vibrations' alone.", "Wavevectors q are in the reciprocal axes of the conventional cell.", "The remaining notes are on the crystal's structure and ground state.", "r²SCAN can choose the wrong magnetic order, or give one to a crystal that really has none."], "caution": "Some of these results are doubtful; see the notes after them.", "structure": {"cell": {"a": 5.033, "c": 4.483}, "sites": [["Mg", "1a", 0, 0, 0], ["Ru", "2d", "1/3", "2/3", 0.5], ["O", "6k", 0.3513, 0, 0.2651]], "relaxed_in": "r²SCAN", "starting_structure": "a guess, made by putting other elements into another crystal's structure, and relaxing or resizing it with learned potentials"}, "values": {"conductivity_W_per_m_K": 2.5, "conductivity_by_axis_W_per_m_K": {"a": 2.8, "b": 2.8, "c": 1.8}, "isotopically_pure_conductivity_W_per_m_K": 2.5, "conductivity_in_100_nm_grains_W_per_m_K": 2.2, "conductivity_by_axis_within_one_100_nm_grain_W_per_m_K": {"a": 2.5, "b": 2.5, "c": 1.6}, "frequency_below_which_heat_is_carried_in_100_nm_grains_cm-1": {"50%": 91, "90%": 291}, "percent_of_heat_by_the_lowest_three_branches_in_100_nm_grains": 77, "lattice_thermal_diffusivity_mm2_per_s": 0.71, "isochoric_heat_capacity_MJ_per_m3_K": 3.5, "heat_carriers": {"median_free_path_nm": 7.1, "median_speed_km_per_s": 2.9, "median_lifetime_ps": 2.3, "percent_of_heat_capacity_that_carries_half_the_heat": 1.3}, "frequency_below_which_heat_is_carried_cm-1": {"50%": 85, "90%": 268}, "percent_of_heat_by_frequency_cm-1": {"0 to 50": 26, "50 to 100": 37, "100 to 150": 19, "150 to 200": 5, "200 to 250": 1, "250 to 300": 3, "300 to 350": 2, "350 to 400": 1, "400 to 450": 0, "over 450": 5}, "percent_of_heat_by_branch": {"1": 22, "2": 33, "3": 25, "4": 2, "5": 4, "6": 2, "7 to 27": 12}, "modes_that_carry_the_most_heat": [{"branch": 2, "at": "q = (1/11, 0, 0)", "equivalent_wavevectors": 6, "frequency_cm-1": 27, "speed_km_per_s": 3.8, "lifetime_ps": 30, "percent_of_heat": 7.2}, {"branch": 1, "at": "q = (1/11, 0, 1/11)", "equivalent_wavevectors": 12, "frequency_cm-1": 30, "speed_km_per_s": 3.0, "lifetime_ps": 14, "percent_of_heat": 3.9}, {"branch": 3, "at": "q = (1/11, 0, 0)", "equivalent_wavevectors": 6, "frequency_cm-1": 46, "speed_km_per_s": 6.5, "lifetime_ps": 5.1, "percent_of_heat": 3.6}, {"branch": 3, "at": "q = (0, 0, 1/11)", "equivalent_wavevectors": 2, "frequency_cm-1": 35, "speed_km_per_s": 5.1, "lifetime_ps": 21, "percent_of_heat": 3.3}, {"branch": 3, "at": "q = (1/11, 0, 1/11)", "equivalent_wavevectors": 12, "frequency_cm-1": 59, "speed_km_per_s": 5.9, "lifetime_ps": 2.6, "percent_of_heat": 2.7}, {"branch": 2, "at": "q = (1/11, 0, 1/11)", "equivalent_wavevectors": 12, "frequency_cm-1": 35, "speed_km_per_s": 3.6, "lifetime_ps": 4.9, "percent_of_heat": 1.9}, {"branch": 3, "at": "q = (1/11, 0, 2/11)", "equivalent_wavevectors": 12, "frequency_cm-1": 81, "speed_km_per_s": 4.7, "lifetime_ps": 2.6, "percent_of_heat": 1.3}, {"branch": 2, "at": "q = (2/11, 0, 0)", "equivalent_wavevectors": 6, "frequency_cm-1": 53, "speed_km_per_s": 3.4, "lifetime_ps": 8.6, "percent_of_heat": 1.2}], "heat_capacity_weighted_anharmonic_linewidth_percent_of_frequency": 5.9, "cubic_forces_at_classical_thermal_displacements_percent_of_harmonic": 25, "four_phonon_percent_of_heat_carrying_phonons_scattering": 9, "tunnelling_percent_of_conductivity": 18}, "ground_state": {"method": "r²SCAN", "program": "dft", "energy_above_hull_meV_per_atom": 50, "magnetic_order": "antiferromagnetic"}, "notes_on_the_results": {"notes": ["The conductivity would be 8% higher without four-phonon scattering, and 1% lower in the relaxation-time approximation.", "Our own correction for the longest sound waves, which phono3py's mesh samples poorly, gives 9% of the conductivity.", "The grains' walls are taken to scatter every phonon. The conductivity in grains includes 0.45 W/(m K) of tunnelling, which was calculated again with the walls' scattering added to the modes' widths. The values by axis within one grain include tunnelling.", "Tunnelling isn't calculated again for the mean values without four-phonon scattering and with one isotope of each element, but is held at 0.45 W/(m K).", "By the fitted force constants, the lowest optical mode at Γ is 130 cm⁻¹, moving the atoms mostly along c, with 99% of its kinetic energy on Ru; and the lowest mode of the waves that double the cell, at A, is 88 cm⁻¹, moving the atoms mostly perpendicular to c, with 73% of its kinetic energy on Ru and 27% on O. A mode can be low because its atoms are heavy, so these shares needn't show which atom is held most loosely.", "At 600 K its phonons are strongly damped. Heat then also shifts their frequencies, which is left out, and can change the value by a third or more.", "A separate calculation of its harmonic spectrum, by frozen waves, found no imaginary mode at its own wavevectors.", "The remaining notes are on the crystal's structure and ground state.", "The crystal lies 50 meV per atom above another structure of this formula, one from OQMD in space group P4_2/mnm.", "Without a U, the gap in r²SCAN of a compound with moments on an open d shell can be several times too narrow.", "The ground state leaves out spin–orbit coupling, which is strong on Ru, and can change or remove the moments, and with them the order and any gap."]}, "run_times": {"this_property": ["Drawing of randomly displaced supercells: 1 s on 4 vCPUs (AMD EPYC).", "r²SCAN single point, 56 runs (spin-polarised): from 13 s (54 atoms, 2×2×2 k-mesh) to 82 s (90 atoms, 18 k-points) on 16 vCPUs, summing to 28 min.", "PBEsol+U single point, 2 runs (18 atoms, spin-polarised): 7 s (48 k-points) and 16 s (320 k-points) on 4 vCPUs (AMD EPYC).", "PBEsol+U single point (18 atoms, 384 k-points, spin-polarised): 8 s on 16 vCPUs (AMD EPYC).", "PBEsol+U relaxation (18 atoms, 144 k-points, spin-polarised, 5 steps): 11 s on 16 vCPUs (AMD EPYC).", "PBEsol+U single point with band energies, 2 runs (18 atoms, 320 k-points, spin-polarised): 9 s (bands at 19 k-points) and 11 s (bands at 74 k-points) on 16 vCPUs (AMD EPYC).", "PBEsol+U DFPT permittivity and Born charges with their ground state (18 atoms, 144 k-points, further k-points of its own for the field's response, spin-polarised): 34 s on 16 vCPUs (AMD EPYC).", "phono3py and FourPhonon, phonon Boltzmann transport with three-phonon scattering and randomly sampled four-phonon processes, after a fit of force constants to given forces (9 atoms, 1,331 three-phonon q-points): 6.8 min on 16 vCPUs (AMD EPYC).", "Together these used 9.6 vCPU-hours."]}}